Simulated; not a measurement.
{"formula": "Mo3Mn8Si8", "space_group": "Pnma", "property": "Bader charges", "method": {"name": "r²SCAN, with Bader's analysis of the density", "program": "our DFT code", "known_error": "In our tests on over 100 crystals, our DFT code's and VASP's mean charges of an element differed by 0.01 e in the median, and by about 0.3 e at most, in perchlorates, where our DFT code's match a calculation with all the electrons."}, "notes": ["Sites are numbered by element in the order of the structure's list, and are given only where an element's atoms differ by 0.05 e or more.", "A Bader charge is not an oxidation state: in a salt it's usually smaller, and in an alloy it also counts how the atoms share the space.", "Our own script averages the atoms' charges, and gives any maximum of the density on a bond between two like atoms of a non-metal or metalloid to those atoms.", "Electrons between the atoms, as in an electride, count as an atom's unless the density has a maximum there.", "The remaining notes are on the crystal's structure and ground state.", "r²SCAN can give a metal moments that are too large, or that the real one lacks, and can choose the wrong order.", "r²SCAN's large moments on Mn made several metals' volumes over 5% too large in our tests."], "caution": "The crystal's structure or ground state is in some doubt; see the notes after the results.", "values": {"mean_charges_e": {"Mo": 0.35, "Mn": 0.36, "Si": -0.49}, "charges_of_unlike_sites_e": {"Mo1": 0.3, "Mo2": 0.41, "Mo3": 0.32, "Mn1": 0.53, "Mn2": 0.29, "Mn3": 0.39, "Mn4": 0.5, "Mn5": 0.38, "Mn6": 0.22, "Si1": -0.57, "Si2": -0.37, "Si3": -0.62, "Si4": -0.35, "Si5": -0.66, "Si6": -0.61, "Si7": -0.38}, "mean_basin_volumes_Å3": {"Mo": 14.7, "Mn": 10.9, "Si": 14.2}}, "structure": {"cell": {"a": 12.958, "b": 4.897, "c": 15.464}, "sites": [["Mo", "4c", 0.071, 0.25, 0.1966], ["Mo", "4c", 0.2505, 0.25, 0.4766], ["Mo", "4c", 0.3652, 0.25, 0.043], ["Mn", "4c", 0.1243, 0.25, 0.9961], ["Mn", "4c", 0.1347, 0.25, 0.6517], ["Mn", "4c", 0.3132, 0.25, 0.7497], ["Mn", "4c", 0.4509, 0.25, 0.5962], ["Mn", "8d", 0.0598, -0.0007, 0.3778], ["Mn", "8d", 0.1346, 0.0035, 0.827], ["Si", "4c", 0.0515, 0.25, 0.5152], ["Si", "4c", 0.2081, 0.25, 0.3085], ["Si", "4c", 0.2729, 0.25, 0.9002], ["Si", "4c", 0.4143, 0.25, 0.1983], ["Si", "4c", 0.45, 0.25, 0.4391], ["Si", "4c", 0.4981, 0.25, 0.7471], ["Si", "8d", 0.216, 0.0059, 0.118]], "relaxed_in": "r²SCAN", "starting_structure": "a calculated one from the Materials Project"}, "ground_state": {"method": "r²SCAN", "program": "our DFT code", "energy_above_hull_meV_per_atom": 0, "magnetic_order": "antiferromagnetic"}, "notes_on_the_results": {"notes": ["The remaining notes are on the crystal's structure and ground state.", "A non-collinear magnetic order, of which none was calculated, is likely to be lower."]}, "run_times": {"this_property": ["Our DFT code, r²SCAN single point with Bader charges (76 atoms, 96 k-points, spin-polarised): 22 min on 16 vCPUs (AMD EPYC)."]}}